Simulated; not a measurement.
{"material": "amorphous SiO₂/largely crystalline HfO₂ with an oxide layer of 50% Ta and 50% W, at 3.6×10¹⁴ cations/cm²", "family": "thinner and thicker dipole layers between amorphous silica and largely crystalline hafnia", "design": {"dopant": "W", "codopant": "Ta", "share": 50, "cations": 4}, "added_cations_1e14_per_cm2": {"Ta": 1.81, "W": 1.81}, "method": "Learned potentials made this structure. NEP89 quenched the two films, and PET-MAD relaxed them, and then, with every mass set to 25 u, melted the middle of the stack at 5000 K, held it at 3200 K for 4.5 ps, cooled it to 1400 K in 9 ps and then to 100 K, and relaxed it. r²SCAN at 500 eV (PAW, Γ point, dipole correction) then relaxed it for up to 12 steps, towards 0.12 eV/Å. Atoms tagged 0 stayed where the potentials put them, and those tagged 2 moved as one body. The undoped stacks' and crystalline oxides' values were calculated beforehand in the DFT code, with the same PAW files. A threshold shift is the vacuum step of a blank, which is the same stack with a layer of HfO₂, less this stack's. The blank's layer has as many cations as this one. What HSE06 adds to the blank is taken from a blank with eight. No cell was tested for whether bonds still join the silica to the hafnia.", "check_against_measurements": "At this dose the method failed its check. With La, Al and Y, mean shifts from the blank were 0.165 V off, where predicting no shift gives 0.166, though the three came out in the measured order. From the stack with no layer, which wasn't the check's zero, they were 0.05 V off. The measured values were interpolated or scaled from other doses, and the other elements and quantities are unchecked at this one. Measured with Ta alone, in other stacks: about +0.1 V from a cap of unknown dose (Sato et al., VLSI Symposium 2008). No measured shift was compared for W.", "limits": "There is no silicon channel, gate metal or fixed charge, and the layer was put at the interface by hand. The potentials have no explicit long-range electrostatics. PET-MAD's energies favour large dipoles more than r²SCAN's do, so it probably exaggerates differences between layers. The slab's free faces can set its gap. The melt's height is fixed by an assumed volume for each oxide, which the added thickness mostly repeats.", "note": "This is one small glass. Its step scatters from glass to glass by 0.6 to 1.2 V, depending on the layer, so only the mean of many is a prediction. A state's shares are as the DFT code divides it among the atoms, and another division would give other shares.", "zero_of_the_shifts": "The blank only adds HfO₂ to HfO₂, which should shift nothing, yet its vacuum step lies 0.21 ± 0.05 V from that of the stack with no layer, for an unknown cause. So the zero of these shifts is unsure by about that much, and those from the blank were mostly more negative than the measured ones. This layer's mean shift is negative from the blank and positive from the stack with no layer, so the calculation doesn't show which way it moves a threshold.", "threshold_shift_of_all_cells_V": {"mean": -0.165, "standard_error": 0.078, "cells": 126, "mean_from_the_stack_with_no_layer": 0.047}, "r2SCAN": {"vacuum_step_hafnia_less_silica_eV": -0.911, "slab_gap_eV": 4.032, "highest_filled_state_shares": {"O": 0.95, "Si": 0.0, "Hf": 0.03, "Ta": 0.01, "W": 0.01}, "lowest_empty_state_shares": {"O": 0.39, "Si": 0.01, "Hf": 0.13, "Ta": 0.13, "W": 0.36}, "threshold_shift_V": -0.47, "largest_force_left_eV_per_angstrom": 0.091, "dopants": {"Ta": {"effective_coordination_number": 5.51, "oxygen_bond_angstrom": 1.972, "share_of_its_oxygens_on_Si": 0.17, "share_of_its_oxygens_on_Hf": 0.83}, "W": {"effective_coordination_number": 4.27, "oxygen_bond_angstrom": 1.798, "share_of_its_oxygens_on_Si": 0.22, "share_of_its_oxygens_on_Hf": 0.67}}, "Si_O_Si_bridges": 44, "oxygens_on_one_Si": 8, "O_O_bonds": 0}, "structure_from_the_learned_potentials": {"cell_angstrom": [10.5, 10.5, 28.0], "elements": "O O Si O O O O O O O Si O O O Si Si O O Si Si O O Si Si O O Si O Si Si O Si Si Si Si Si O Si Si O Si O Si O O O O O Si O O O O O O Si O O O O O O O Si O O Si O O O O O Hf O O Hf O O O O O Hf Hf Hf O Hf O O O O Hf O O O Hf O O Hf Hf O O O O O O O Hf O O O Hf Hf Hf O O O O O O O O Hf O O O Hf Hf Hf O Hf O Hf O O Hf O O O O Hf Hf Hf O O O Ta O O O O O O O O Ta W O O W", "tags": "010111010010110100001001011111000111000000000101000011110111110111111000211212212211112222212211112211211212211121122121221121121222211211221221111111111111111", "positions_angstrom": [[8.918, 8.432, 8.317], [8.766, 1.848, 15.504], [9.775, 1.052, 7.083], [7.952, 10.087, 10.086], [9.908, 8.372, 10.765], [5.703, 0.352, 10.974], [4.837, 8.443, 7.915], [1.767, 8.674, 12.22], [6.283, 1.078, 8.531], [0.777, 1.049, 6.496], [5.311, 7.034, 13.723], [5.702, 6.305, 5.486], [0.563, 0.12, 11.041], [5.063, 6.749, 9.94], [7.134, 6.383, 6.359], [9.672, 8.647, 14.802], [3.78, 4.45, 5.231], [2.109, 9.531, 5.371], [1.842, 8.138, 6.212], [5.511, 2.351, 7.885], [5.932, 8.447, 14.153], [2.535, 3.349, 7.185], [4.111, 5.93, 5.882], [7.876, 3.844, 10.305], [6.579, 3.515, 7.662], [10.03, 9.091, 13.265], [0.431, 1.342, 9.964], [8.966, 4.766, 15.606], [0.289, 9.212, 11.83], [8.56, 8.578, 9.884], [4.159, 5.885, 7.506], [8.142, 3.76, 7.384], [2.794, 3.078, 8.754], [10.191, 3.726, 11.919], [2.358, 5.011, 11.219], [3.044, 7.732, 12.042], [8.94, 2.442, 6.784], [2.239, 0.499, 6.069], [9.228, 8.556, 6.726], [8.087, 7.658, 5.957], [5.133, 6.892, 8.349], [8.111, 5.044, 6.359], [3.501, 2.99, 5.92], [4.367, 2.756, 8.954], [4.866, 2.257, 6.411], [8.768, 4.38, 11.53], [2.849, 6.98, 5.563], [6.608, 4.838, 10.408], [3.508, 9.333, 8.244], [3.264, 0.193, 7.35], [6.653, 6.576, 7.901], [2.259, 8.384, 7.781], [7.531, 7.452, 10.448], [2.607, 6.605, 10.995], [0.826, 4.832, 11.706], [4.282, 10.159, 11.157], [0.204, 7.961, 6.269], [2.53, 4.326, 9.761], [7.46, 2.272, 10.486], [6.06, 6.446, 12.422], [4.345, 8.646, 11.711], [8.793, 7.33, 15.169], [8.663, 4.085, 8.895], [6.908, 0.821, 10.011], [3.49, 9.929, 9.752], [1.801, 5.788, 15.026], [6.38, 6.38, 10.836], [1.834, 1.867, 9.316], [9.989, 3.352, 13.486], [9.102, 10.183, 6.474], [2.8, 1.732, 5.138], [9.939, 0.973, 8.703], [10.404, 8.163, 22.435], [6.84, 5.354, 17.311], [8.292, 2.722, 19.258], [6.904, 2.915, 22.438], [0.028, 5.938, 17.381], [1.657, 4.208, 22.809], [3.404, 1.44, 21.048], [3.509, 5.215, 17.051], [10.402, 9.414, 20.852], [3.404, 2.914, 22.436], [5.162, 1.309, 17.503], [10.425, 9.409, 18.729], [1.475, 8.134, 18.455], [8.58, 6.4, 16.936], [8.654, 1.769, 22.862], [3.404, 6.69, 21.05], [6.905, 6.69, 21.049], [8.652, 9.458, 22.81], [8.654, 5.577, 21.337], [8.635, 0.019, 19.255], [10.405, 6.692, 21.046], [1.653, 1.767, 22.86], [1.817, 1.366, 17.238], [5.161, 7.987, 18.913], [5.504, 0.426, 15.508], [0.024, 4.362, 18.782], [3.404, 8.164, 22.437], [5.154, 1.768, 22.861], [5.252, 0.051, 19.156], [3.492, 7.818, 16.966], [10.403, 1.441, 21.049], [9.782, 3.159, 17.353], [2.207, 0.574, 15.072], [5.154, 7.018, 22.862], [3.415, 4.939, 14.441], [6.903, 9.413, 20.853], [10.403, 4.165, 20.855], [7.079, 10.484, 17.326], [5.057, 6.515, 17.422], [6.933, 9.082, 18.781], [6.905, 8.162, 22.436], [1.682, 0.077, 19.196], [8.604, 5.28, 19.129], [5.15, 4.208, 22.81], [8.65, 4.21, 22.812], [5.159, 5.976, 14.967], [6.904, 1.44, 21.05], [5.206, 2.857, 19.046], [8.656, 7.017, 22.862], [5.154, 0.327, 21.337], [8.765, 8.103, 18.261], [10.405, 0.416, 17.364], [3.404, 4.164, 20.852], [3.365, 3.964, 18.675], [8.598, 1.499, 17.682], [1.653, 0.328, 21.334], [1.083, 2.781, 15.719], [5.154, 5.578, 21.337], [5.153, 9.458, 22.81], [8.652, 0.329, 21.337], [6.904, 4.163, 20.854], [5.14, 5.332, 19.163], [3.338, 9.111, 18.681], [1.652, 9.458, 22.808], [6.834, 2.609, 17.244], [6.549, 8.023, 16.794], [3.404, 9.412, 20.852], [10.404, 2.914, 22.438], [1.625, 7.001, 16.612], [1.653, 5.578, 21.337], [1.653, 7.017, 22.862], [3.423, 0.048, 17.343], [10.304, 2.528, 10.845], [6.864, 3.907, 18.755], [1.772, 5.309, 19.254], [3.292, 4.578, 12.466], [3.574, 2.51, 17.176], [3.62, 0.53, 12.364], [3.658, 7.064, 13.422], [3.808, 2.913, 14.473], [8.511, 9.808, 15.117], [1.598, 2.218, 12.878], [6.698, 9.518, 15.539], [9.846, 3.229, 15.328], [0.502, 8.448, 15.744], [1.553, 2.863, 18.626], [2.882, 1.53, 13.756]]}, "structure_after_r2SCAN": {"cell_angstrom": [10.5, 10.5, 28.0], "elements": "O O Si O O O O O O O Si O O O Si Si O O Si Si O O Si Si O O Si O Si Si O Si Si Si Si Si O Si Si O Si O Si O O O O O Si O O O O O O Si O O O O O O O Si O O Si O O O O O Hf O O Hf O O O O O Hf Hf Hf O Hf O O O O Hf O O O Hf O O Hf Hf O O O O O O O Hf O O O Hf Hf Hf O O O O O O O O Hf O O O Hf Hf Hf O Hf O Hf O O Hf O O O O Hf Hf Hf O O O Ta O O O O O O O O Ta W O O W", "tags": "010111010010110100001001011111000111000000000101000011110111110111111000211212212211112222212211112211211212211121122121221121121222211211221221111111111111111", "positions_angstrom": [[8.918, 8.432, 8.317], [8.659, 1.942, 15.29], [9.775, 1.052, 7.083], [7.962, 10.088, 10.075], [9.929, 8.384, 10.716], [5.727, 0.341, 10.969], [4.837, 8.443, 7.915], [1.746, 8.711, 12.176], [6.283, 1.078, 8.531], [0.777, 1.049, 6.496], [5.271, 7.103, 13.614], [5.702, 6.305, 5.486], [0.555, 0.176, 11.01], [5.054, 6.75, 9.931], [7.134, 6.383, 6.359], [9.522, 8.778, 14.659], [3.78, 4.45, 5.231], [2.109, 9.531, 5.371], [1.842, 8.138, 6.212], [5.511, 2.351, 7.885], [5.862, 8.558, 13.921], [2.535, 3.349, 7.185], [4.111, 5.93, 5.882], [7.85, 3.852, 10.286], [6.579, 3.515, 7.662], [9.984, 9.216, 13.167], [0.442, 1.381, 9.929], [8.904, 4.881, 15.313], [0.283, 9.264, 11.764], [8.559, 8.577, 9.877], [4.159, 5.885, 7.506], [8.142, 3.76, 7.384], [2.794, 3.078, 8.754], [10.188, 3.804, 11.795], [2.352, 5.059, 11.181], [3.01, 7.762, 11.972], [8.94, 2.442, 6.784], [2.239, 0.499, 6.069], [9.228, 8.556, 6.726], [8.087, 7.658, 5.957], [5.133, 6.892, 8.349], [8.111, 5.044, 6.359], [3.501, 2.99, 5.92], [4.367, 2.756, 8.954], [4.866, 2.257, 6.411], [8.748, 4.45, 11.472], [2.849, 6.98, 5.563], [6.568, 4.824, 10.364], [3.508, 9.333, 8.244], [3.264, 0.193, 7.35], [6.653, 6.576, 7.901], [2.259, 8.384, 7.781], [7.535, 7.444, 10.43], [2.588, 6.652, 10.908], [0.801, 4.928, 11.625], [4.295, 10.171, 11.13], [0.204, 7.961, 6.269], [2.523, 4.332, 9.741], [7.469, 2.273, 10.487], [6.044, 6.431, 12.38], [4.33, 8.646, 11.642], [8.637, 7.456, 14.959], [8.663, 4.085, 8.895], [6.922, 0.823, 10.005], [3.489, 9.964, 9.732], [1.698, 5.895, 14.87], [6.377, 6.369, 10.803], [1.859, 1.851, 9.288], [9.987, 3.31, 13.311], [9.102, 10.183, 6.474], [2.8, 1.732, 5.138], [9.939, 0.973, 8.703], [10.284, 8.21, 22.183], [6.753, 5.443, 17.094], [8.152, 2.76, 19.035], [6.783, 2.962, 22.185], [-0.102, 6.003, 17.166], [1.536, 4.255, 22.557], [3.283, 1.487, 20.796], [3.524, 5.148, 16.725], [10.282, 9.462, 20.599], [3.284, 2.961, 22.183], [5.04, 1.377, 17.29], [10.275, 9.476, 18.468], [1.338, 8.203, 18.271], [8.481, 6.45, 16.692], [8.534, 1.816, 22.61], [3.283, 6.738, 20.798], [6.785, 6.737, 20.797], [8.532, 9.505, 22.557], [8.534, 5.625, 21.085], [8.508, 0.076, 19.002], [10.284, 6.739, 20.794], [1.532, 1.814, 22.608], [1.702, 1.39, 17.05], [5.046, 8.034, 18.698], [5.347, 0.549, 15.255], [-0.073, 4.42, 18.548], [3.284, 8.211, 22.185], [5.033, 1.815, 22.609], [5.14, 0.101, 18.924], [3.334, 7.799, 16.786], [10.283, 1.488, 20.797], [9.605, 3.278, 17.136], [2.097, 0.68, 14.934], [5.034, 7.065, 22.609], [3.367, 5.032, 14.455], [6.783, 9.46, 20.601], [10.283, 4.212, 20.603], [6.93, 10.598, 17.096], [4.963, 6.576, 17.176], [6.787, 9.158, 18.532], [6.785, 8.21, 22.184], [1.557, 0.144, 18.938], [8.488, 5.324, 18.896], [5.029, 4.256, 22.558], [8.53, 4.257, 22.559], [5.15, 6.109, 14.901], [6.784, 1.488, 20.798], [5.091, 2.9, 18.823], [8.536, 7.064, 22.61], [5.033, 0.374, 21.084], [8.626, 8.174, 17.993], [10.267, 0.51, 17.133], [3.283, 4.211, 20.6], [3.258, 4.006, 18.433], [8.468, 1.577, 17.442], [1.532, 0.375, 21.082], [0.986, 2.899, 15.581], [5.033, 5.625, 21.085], [5.033, 9.505, 22.558], [8.532, 0.376, 21.084], [6.783, 4.21, 20.602], [5.014, 5.376, 18.909], [3.22, 9.139, 18.463], [1.532, 9.506, 22.556], [6.703, 2.709, 16.998], [6.352, 8.18, 16.559], [3.284, 9.46, 20.6], [10.284, 2.961, 22.185], [1.44, 7.114, 16.428], [1.533, 5.625, 21.085], [1.532, 7.065, 22.61], [3.331, 0.061, 17.122], [10.313, 2.618, 10.72], [6.752, 3.971, 18.512], [1.69, 5.385, 18.968], [3.26, 4.653, 12.442], [3.43, 2.529, 16.996], [3.637, 0.54, 12.325], [3.616, 7.107, 13.357], [3.789, 2.99, 14.389], [8.386, 9.948, 14.94], [1.672, 2.326, 12.708], [6.558, 9.656, 15.305], [9.76, 3.314, 15.134], [0.307, 8.588, 15.668], [1.419, 2.93, 18.407], [2.887, 1.61, 13.656]]}, "run_times": ["melt and quench of 2 cells with the learned potential PET-MAD, 64 runs (159 atoms): 2,509 to 5,052 s each on 4 vCPUs (AMD EPYC, Intel Xeon).", "r²SCAN relaxation, 128 runs (159 atoms): 104 to 680 s each on 16 vCPUs (AMD EPYC, Intel Xeon).", "HSE06 single point, 4 runs (159 atoms): 399 to 726 s each on 16 vCPUs (AMD EPYC)."]}